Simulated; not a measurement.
{"formula": "FrPu2Cl6", "space_group": "C2/m", "property": "relaxed structure and formation energy", "method": {"name": "r²SCAN+U (U = 1 eV on Pu)", "program": "dft", "known_error": "On 18 oxides and halides of Np and Pu in our tests, each left out of the fit of its elements' energies, it missed measured formation enthalpies by 0.04 eV per atom on average, but, partly against estimated enthalpies, it put some halides 0.05 to 0.27 too low."}, "notes": ["DFT took every step of the relaxation. No distortion of lower symmetry was looked for, except any that an order of spins or orbitals brings, so the crystal may be unstable against one.", "The values with spin–orbit coupling rest on a further run, with no atom moved and the spins started along c. All the others leave it out.", "The hull is built from a list of measured and predicted phases of these elements, in the same method. Most of those were relaxed by a learned potential and then loosely by DFT, which in a few left the potential's cell as it was.", "The energies of the metals with a U, and of O₂, F₂ and Cl₂, each have a shift that is fitted to measured formation enthalpies.", "The density takes Pu's mass number as 244.", "A label such as Cl1 counts that element's sites, in the structure's order.", "The formation energy is relative to bcc Fr (a calculated form, as the solid has never been made), Pu's fitted energy and Cl₂'s fitted energy.", "Nearly all the compounds of Fr from which the hull is built are copies of like elements' compounds, so a missing competing phase is likelier than usual.", "The moments on plutonium are the spins alone, without the orbital moment, which opposes the spin and is usually as large or larger. The real moments on plutonium, and their order, may be quite different, or they may vanish. With five 5f electrons plutonium's real moment is about 1 μB at most, and with six it is zero, so a larger spin here doesn't mean a larger real moment.", "Francium and plutonium have no stable isotopes, so this crystal is radioactive.", "The formation energy isn't corrected for spin–orbit coupling.", "In our tests on NpO₂ and PuO₂, the gap in r²SCAN+U was 0.9 to 1.4 eV too narrow (against the measured gaps in McCleskey et al., J. Appl. Phys. 113, 013515, 2013).", "r²SCAN+U can choose the wrong magnetic order, or give one to a crystal that really has none."], "caution": "Some of these results are doubtful; see the notes after them.", "structure": {"cell": {"a": 7.578, "b": 12.464, "c": 7.673, "beta": 90.59}, "sites": [["Fr", "2a", 0, 0, 0], ["Pu", "4h", 0, 0.3316, 0.5], ["Cl", "4i", 0.3652, 0, 0.2988], ["Cl", "8j", 0.2027, 0.191, 0.7107]], "relaxed_in": "r²SCAN+U (U = 1 eV on Pu)", "before_relaxation": {"source": "a guess, made by putting other elements into another crystal's structure, with its cell estimated from like compounds, by learned potentials and a fit to DFT's volumes", "space_group": "P-31m", "cell": {"a": 7.357, "c": 7.631}, "sites": [["Fr", "1a", 0, 0, 0], ["Pu", "2d", "1/3", "2/3", 0.5], ["Cl", "6k", 0.3706, 0, 0.2938]]}}, "values": {"formation_energy_eV_per_atom": -2.384, "energy_above_hull_meV_per_atom": 12, "band_gap_eV": 0.28, "gap_is_direct": true, "least_direct_gap_eV": 0.28, "density_g_per_cm3": 4.23, "volume_Å3_per_atom": 40.26, "magnetic_order": "ferromagnetic", "kind_of_order_is_decided_in_this_method": false, "net_moment_μB_per_formula_unit": 11.0, "band_gap_with_spin_orbit_eV": 0.26, "dimensions_of_bonding": 3, "is_polar": false, "nearest_neighbours_Å": {"Pu–Cl": 2.79, "Fr–Cl": 3.58}, "neighbours": {"Fr": "6 Cl (2 at 3.58 and 4 at 3.61 Å) [FrCl₆ octahedron, angles 83 to 97°]", "Pu": "6 Cl (2 at 2.79, 2 at 2.80 and 2 at 2.83 Å) [PuCl₆ octahedron, angles 80 to 103°]", "Cl1": "2 Pu at 2.79 Å (97° apart) and 1 Fr at 3.58 Å", "Cl2": "2 Pu at 2.80 and 2.83 Å (100° apart) and 1 Fr at 3.61 Å"}, "lowest_mixture_of_other_formulas": [{"formula": "Pu2Cl5", "space_group": "C2/c", "share_of_atoms": 0.444, "formation_energy_eV_per_atom": -2.451, "structure_is_from": "OQMD"}, {"formula": "Fr3Pu4Cl12", "space_group": "Im-3", "share_of_atoms": 0.302, "formation_energy_eV_per_atom": -2.33, "structure_is_by_analogy": true}, {"formula": "Fr2PuCl5", "space_group": "Pnma", "share_of_atoms": 0.254, "formation_energy_eV_per_atom": -2.378, "structure_is_by_analogy": true}], "energy_above_that_mixture_meV_per_atom": 12}, "notes_on_the_results": {"notes": ["The crystal's relaxation began in space group P-31m with 9 atoms in the primitive cell, and didn't keep that symmetry.", "Through its 6 Cl, Pu shares edges with 3 Pu. That count leaves out Fr.", "Another structure of this formula, one built by analogy with a form of CsPu₂Cl₆, in space group P-31m, lies 3 meV per atom above the crystal, which counts as a tie, and has nearly the same volume.", "The magnetic order is undecided, since the lowest states are too close to rank with confidence.", "Occupations of the f shells' natural orbitals, out of 1 for each spin, with U = 1 eV on Pu: Pu, majority 1.00, 0.99 × 4, 0.51, 0.04 and minority 0.03, 0.02 × 2, 0.01 × 3, 0.00. These 5f orbitals are found without spin–orbit coupling, which would mix them, so the real states are combinations of them.", "The electrons with a U may settle in several states, and this is the lowest that a search found in this cell. The orbitals with a U have less symmetry than the starting structure, and the atoms were free to follow. An order of f orbitals can distort a crystal far more here than it really does.", "The band gap is direct, at the zone-boundary point k = (0, 1, 0.5). Both edges of the gap belong to the majority spin. The conduction bands are as low at the zone-boundary point k = (0, 1, 0), to within 0.01 eV. Here k is in the reciprocal axes of the conventional cell.", "Spin–orbit coupling changes the gap by at most a third, and on average narrows the direct gaps by under a third of the least one, so the bands are taken not to be inverted by it."]}, "run_times": {"relaxation_and_ground_state": ["r²SCAN+U single point, 10 runs (9 atoms, spin-polarised): from 37 s (3×3×3 k-mesh, light settings) to 13 min (36 k-points) on 4 vCPUs (Intel Xeon), summing to 33 min.", "r²SCAN+U single point, 18 runs (spin-polarised): from 14 s to 2.3 min (both of those: 18 atoms, 24 k-points, light settings) on 16 vCPUs, summing to 12 min.", "r²SCAN+U search for the lowest filling of the orbitals, 3 runs (9 atoms, spin-polarised, light settings): from 35 s to 6.4 min (both of those: 8 k-points) on 4 vCPUs (Intel Xeon), summing to 13 min.", "r²SCAN+U relaxation, 5 runs (spin-polarised): from 1.9 min (9 atoms, 120 k-points, 2 steps) to 18 min (9 atoms, 60 k-points, 22 steps) on 16 vCPUs (Intel Xeon), summing to 40 min.", "r²SCAN+U single point with band energies, 3 runs (9 atoms, spin-polarised): from 36 s (48 k-points, bands at 17 k-points) to 2.0 min (120 k-points, bands at 204 k-points) on 16 vCPUs (Intel Xeon), summing to 4.0 min.", "r²SCAN+U+SOC single point with band energies, 2 runs (9 atoms, 48 k-points): 5.3 min (bands at 17 k-points) and 14 min (with a search for the band edges over many further k-points) on 16 vCPUs (Intel Xeon).", "Together these used 23 vCPU-hours."]}}